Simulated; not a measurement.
{"formula": "GeO2", "space_group": "P4_2/mnm", "property": "relaxed structure and formation energy", "method": {"name": "r²SCAN", "program": "dft", "known_error": "On oxides and halides in our tests, it missed measured formation enthalpies by 0.07 eV per atom and volumes by 1% on average. Its competing phases and elements may have used one too. Put on one zero, their energies agreed within 0.13 meV per atom in nine of ten, but about one magnetic run in fifty ended in another state."}, "notes": ["A learned potential took the relaxation's first steps, and DFT finished it. No distortion of lower symmetry was looked for, except any that an order of spins or orbitals brings, so the crystal may be unstable against one.", "The hull is built from a list of measured and predicted phases of these elements, in the same method. Most of those were relaxed by a learned potential and then loosely by DFT, which in a few left the potential's cell as it was.", "The formation energy is relative to diamond Ge and O₂ molecules.", "The gap in r²SCAN is typically 20 to 30% too narrow, by our tests."], "structure": {"cell": {"a": 4.411, "c": 2.87}, "sites": [["Ge", "2a", 0, 0, 0], ["O", "4f", 0.306, 0.306, 0]], "relaxed_in": "r²SCAN", "before_relaxation": {"source": "a calculated one from the Materials Project", "space_group": "Pnnm", "cell": {"a": 4.429, "b": 4.527, "c": 2.905}, "sites": [["Ge", "2a", 0, 0, 0], ["O", "4g", 0.2953, 0.3185, 0]]}}, "values": {"formation_energy_eV_per_atom": -1.818, "energy_above_hull_meV_per_atom": 0, "cohesive_energy_eV_per_atom": 5.0, "band_gap_eV": 2.51, "gap_is_direct": true, "least_direct_gap_eV": 2.51, "density_g_per_cm3": 6.22, "volume_Å3_per_atom": 9.31, "magnetic_order": "none", "dimensions_of_bonding": 3, "is_polar": false, "nearest_neighbours_Å": {"Ge–O": 1.88}, "neighbours": {"Ge": "6 O (4 at 1.88 and 2 at 1.91 Å) [GeO₆ octahedron, angles 80 to 100°]", "O": "3 Ge (2 at 1.88 and 1 at 1.91 Å)"}, "shortest_distances_of_other_pairs_Å": {"Ge–Ge": 2.87}, "lowest_mixture_of_other_formulas": [{"formula": "Ge7O16", "space_group": "P-43m", "share_of_atoms": 0.697, "formation_energy_eV_per_atom": -1.255, "structure_is_from": "the Materials Project"}, {"formula": "Ge2O3", "space_group": "R-3", "share_of_atoms": 0.303, "formation_energy_eV_per_atom": -1.557, "structure_is_from": "OQMD"}], "energy_above_that_mixture_meV_per_atom": -472}, "measured": ["Measured at an unlisted temperature: a = 4.397 Å and c = 2.863 Å (Haines et al., Physics and Chemistry of Minerals, 2000; COD 9006849). The relaxed volume is 0.9% larger. In the measured cell, the relaxed fractional coordinates put every atom within 0.01 Å of its measured place.", "The measured enthalpy of formation is −2.004 eV per atom, at 298 K, by fluorine reaction calorimetry, taken here to be of the form with space group P4_2/mnm (Gross et al., Transactions of the Faraday Society, 1966).", "The measured band gap is 4.68 eV, at 10 K, by optical absorption, taken here to be of the form with space group P4_2/mnm (quoted by Niedermeier et al., arXiv:2011.08928, 2020).", "The measured bulk modulus is 259 GPa (quoted by Kumar et al., arXiv:2609.09469, 2026).", "The measured standard entropy is 13.23 J/(K·mol of atoms), at 298 K (quoted by the CRC Handbook of Chemistry and Physics, 2000).", "The measured highest Raman-active phonon that isn't an LO mode is 873 cm⁻¹, by Raman spectroscopy (Micoulaut et al., arXiv:cond-mat/0609730, 2006).", "The measured static permittivity is 14.5, in the basal plane (quoted by Bushick et al., arXiv:1911.09750, 2019).", "The measured elastic constants are C₁₁ = 337.2 GPa, C₁₂ = 188.2 GPa, C₁₃ = 187.4 GPa, C₃₃ = 599.4 GPa, C₄₄ = 161.5 GPa and C₆₆ = 258.4 GPa (quoted by Kumar et al., arXiv:2609.09469, 2026).", "A measured enthalpy of formation is usually for about 298 K, and from the elements in their standard states. It includes zero-point motion and the heat that the compound and its elements take up from 0 K, which a calculated formation energy leaves out.", "A measured gap includes the effects of vibrations and of spin–orbit coupling, which usually narrow it, and an optical one is lower again by the exciton's binding. Where the gap is indirect, a value that isn't said to be direct or indirect may be the lowest direct gap.", "Measured: band gap 4.68 eV (rutile).", "Measured: band gap 4.6 eV (rutile, single crystal, spectroscopic ellipsometry).", "Measured: band gap 4.68 eV (rutile, 10 K, optical absorption).", "Measured: cohesive energy 4.9919 eV per atom (tetragonal, 0 K).", "Measured: cohesive energy 340.9 kcal/mol (rutile).", "Measured: density 6.24 g/cm³ (tetragonal).", "Measured: density 6.3 g/cm³ (tetragonal).", "Measured: density 6.2777 g/cm³ (rutile, 298 K, X-ray density).", "Measured: formation enthalpy -580.1 kJ/mol (298.15 K).", "Measured: formation enthalpy -138.6 kcal/mol (tetragonal, 298 K).", "Measured: optical gap 5.35 eV (rutile, direct-allowed transition).", "Measured: volume 9.23 Å³/atom (diffraction).", "Measured: volume 9.26 Å³/atom (diffraction)."], "notes_on_the_results": {"notes": ["The crystal's relaxation began in space group Pnnm with 6 atoms in the primitive cell, and ended within 0.03 Å of the higher symmetry of space group P4_2/mnm.", "Through its 6 O, Ge shares edges with 2 Ge, and corners with 8 Ge (Ge–O–Ge 130°).", "Another structure of this formula, in space group Pbcn, lies 19 meV per atom above the crystal.", "The relaxed crystal is itself among the listed phases, one from the Materials Project, and the Materials Project or the COD lists a sample in its space group.", "No moments survive from a start with parallel spins.", "The band gap is direct, at Γ."]}, "run_times": {"relaxation_and_ground_state": ["r²SCAN single point, 2 runs (6 atoms): 5 s (648 k-points) and 6 s (160 k-points, spin-polarised) on 4 vCPUs (AMD EPYC).", "r²SCAN relaxation (6 atoms, 160 k-points, 7 steps): 8 s on 4 vCPUs (AMD EPYC).", "r²SCAN single point with band energies, 2 runs (6 atoms, 160 k-points): 4 s (bands at 3 k-points) and 6 s (bands at 118 k-points) on 4 vCPUs (AMD EPYC).", "Together these used 1.9 vCPU-minutes."]}}